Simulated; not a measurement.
{"formula": "Ba2BiSbS5", "space_group": "Cmc2_1", "property": "band gap under pressure", "method": {"name": "r²SCAN+rVV10, from cells of slightly less and more volume with the shape and atoms relaxed, at 0 K", "program": "dft", "known_error": "In our tests of r²SCAN on nine mostly stiff crystals without moments, the gap's dE/d ln V was on average 1.0 eV from the measured one and its dE/dP 7 meV per GPa, though a soft crystal's error per GPa can be many times that."}, "notes": ["The remaining notes are on the crystal's structure and ground state.", "Without spin–orbit coupling, the gap in r²SCAN+rVV10 of a compound of Pb, Bi or Po can be far wider than the real one, as it is in PbTe and Bi₂Te₃.", "With spin–orbit coupling a gap in r²SCAN+rVV10 is usually too narrow, so it needn't be nearer the real one than the gap without."], "caution": "Some of these results are doubtful; see the notes after them.", "values": {"gap_slope_with_pressure_meV_per_GPa": -53.2, "gap_slope_with_log_volume_eV": 2.13, "least_direct_gap_slope_with_log_volume_eV": 4.7, "hydrostatic_bulk_modulus_GPa": 40.0}, "structure": {"cell": {"a": 4.315, "b": 18.139, "c": 12.828}, "sites": [["Ba", "4a", 0, 0.1047, 0], ["Ba", "4a", 0, 0.1341, 0.3746], ["Bi", "4a", 0, 0.2177, 0.6565], ["Sb", "4a", 0, 0.4589, 0.226], ["S", "4a", 0, 0.0631, 0.6121], ["S", "4a", 0, 0.2763, 0.0161], ["S", "4a", 0, 0.329, 0.3052], ["S", "4a", 0, 0.3643, 0.6854], ["S", "4a", 0, 0.4931, 0.9147]], "relaxed_in": "r²SCAN+rVV10", "starting_structure": "a calculated one from the Alexandria database"}, "ground_state": {"method": "r²SCAN+rVV10", "program": "dft", "energy_above_hull_meV_per_atom": 75, "band_gap_eV": 0.36, "band_gap_with_spin_orbit_eV": 0.0, "magnetic_order": "none"}, "notes_on_the_results": {"notes": ["With 1% less and more volume (steps of 0.01 in ln V), and the shape and atoms relaxed, the pressure changes by +0.41 and −0.39 GPa, which is a bulk modulus of 40.0 GPa. Each 1% of volume changes a by 0.22%, b by 0.47% and c by 0.32%.", "The r²SCAN+rVV10 gap changes by −22 meV when squeezed and by +21 meV when stretched, so dE/d ln V is 2.13 eV and dE/dP is −53.2 meV per GPa.", "The least direct gap changes by −48 meV when squeezed and by +46 meV when stretched, so its dE/d ln V is 4.70 eV and its dE/dP is −117.5 meV per GPa.", "Its elastic constants didn't settle whether the structure is mechanically stable, and these results are for it with its symmetry kept.", "Spin–orbit coupling closes the gap in r²SCAN+rVV10, so these values, which leave it out, may be far off.", "The remaining notes are on the crystal's structure and ground state.", "Spin–orbit coupling takes the ground state's density of states at the Fermi level from 0.00 to 0.03 per eV per atom."]}, "run_times": {"this_property": ["r²SCAN+rVV10 relaxation in a fixed cell, 6 runs (18 atoms, 80 k-points): from 17 s (1 step) to 53 s (7 steps) on 16 vCPUs (AMD EPYC), summing to 3.4 min.", "r²SCAN+rVV10 single point with band energies, 3 runs (18 atoms, 80 k-points, bands at 22 k-points): 17 to 20 s each on 16 vCPUs, summing to 54 s.", "Together these used 69 vCPU-minutes."]}}